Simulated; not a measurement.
{"formula": "Na2PbMgF6", "space_group": "R3", "property": "effective masses", "method": {"name": "r²SCAN without spin–orbit coupling or phonons, as the bare bands' conductivity masses, averaged over each edge's carriers at 300 K", "program": "The DFT code and BoltzTraP2 26.3.1"}, "notes": ["A carrier's mass is the harmonic mean over directions.", "The distance to the next band is the least at one k-point, among the states within 0.1 eV of the edge.", "Spin–orbit coupling on its heavy atoms can change the masses markedly.", "Coordinates of k are in the reciprocal axes of the conventional cell.", "The remaining notes are on the crystal's structure and ground state.", "Without spin–orbit coupling, the gap in r²SCAN of a halide of Tl or Pb is typically about 10% too narrow.", "With spin–orbit coupling a gap in r²SCAN is usually too narrow, so it needn't be nearer the real one than the gap without."], "caution": "Some of these results are doubtful; see the notes after them.", "structure": {"cell": {"a": 5.696, "c": 15.016}, "sites": [["Na", "3a", 0, 0, 0], ["Na", "3a", 0, 0, 0.4893], ["Pb", "3a", 0, 0, 0.2119], ["Mg", "3a", 0, 0, 0.6984], ["F", "9b", 0.0166, 0.2783, 0.6106], ["F", "9b", 0.0145, 0.6377, 0.4309]], "relaxed_in": "r²SCAN", "starting_structure": "a calculated one from the Alexandria database"}, "values": {"electron_mass_mₑ": 0.96, "electron_masses_by_direction_mₑ": {"in the ab plane": 1.0, "along c": 0.9}, "electron_density_of_states_mass_mₑ": 0.94, "effective_density_of_conduction_states_at_300_K_per_cm3": 2.3e+19, "conduction_bottom_at": "zone-boundary point k = (0, 0, 1.5)", "distance_to_the_next_conduction_band_eV": 1.79, "hole_mass_mₑ": 7.1, "hole_masses_by_direction_mₑ": {"in the ab plane": 18, "along c": 3.2}, "hole_density_of_states_mass_mₑ": 16, "effective_density_of_valence_states_at_300_K_per_cm3": 1.7e+21, "valence_top_at": "near k = (0.29, −0.11, 1.46)", "distance_to_the_next_valence_band_eV": 1.56}, "ground_state": {"method": "r²SCAN", "program": "dft", "energy_above_hull_meV_per_atom": 58, "magnetic_order": "none"}, "notes_on_the_results": {"on_the_method": {"known_error": "We have no test on bands as narrow as its holes', whose masses depend strongly on the functional, and whose real carriers often hop as small polarons."}}, "run_times": {"this_property": ["r²SCAN single point with band energies, 3 runs (10 atoms, 4×4×4 k-mesh): from 8 s (bands at 1 k-point) to 21 s (bands at 85 k-points) on 4 vCPUs (Intel Xeon), summing to 46 s.", "r²SCAN single point with band energies, 3 runs (10 atoms, 4×4×4 k-mesh): from 11 s to 22 s (both of those: bands at 320 k-points) on 16 vCPUs (Intel Xeon), summing to 52 s.", "BoltzTraP2, band interpolation and Boltzmann transport (10 atoms, 2 bands, 397 irreducible k-points): 7 s on 4 vCPUs (AMD EPYC).", "Together these used 17 vCPU-minutes."]}}